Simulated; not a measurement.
{"formula": "LiMg4Os2H13", "space_group": "P6_3/mmc", "property": "point defect", "of": {"defect": "Mg vacancy", "site": ["Mg", "4e", 0, 0, 0.1493]}, "method": {"name": "r²SCAN supercell at one k-point, searched from several starting structures in PBEsol, corrected for its size, and set against HSE06's band edges", "program": "VASP 6.6.1, with our DFT code for the band edges and the permittivity, and pydefect 0.10.1 for the correction"}, "notes": ["At a charge of 0 or above, the vacancy's holes can bond the anions around it in many ways. So further starting structures brought those anions together, or moved one towards the empty site. The most promising new structures, if any, were also relaxed in r²SCAN, and count where it finds them clearly lower. A still lower one isn't ruled out.", "The remaining notes are on the crystal's structure and ground state.", "The gap in r²SCAN is typically 20 to 30% too narrow, by our tests.", "With spin–orbit coupling a gap in r²SCAN is usually too narrow, so it needn't be nearer the real one than the gap without."], "caution": "Some of these results are doubtful; see the notes after them.", "structure": {"cell": {"a": 4.696, "c": 18.359}, "sites": [["Li", "2c", "1/3", "2/3", 0.25], ["Mg", "4e", 0, 0, 0.1493], ["Mg", "4f", "1/3", "2/3", 0.5525], ["Os", "4f", "1/3", "2/3", 0.1046], ["H", "2b", 0, 0, 0.25], ["H", "12k", 0.1648, 0.3296, 0.0514], ["H", "12k", 0.4992, 0.9984, 0.1604]], "relaxed_in": "r²SCAN", "starting_structure": "a calculated one from the Materials Project"}, "values": {"host_band_gap_eV": 4.59, "stable_charges": [2, 0, -2], "further_charges_may_be_stable": true, "transition_levels": [{"charges": "+2/0", "above_valence_band_eV": 1.6, "below_conduction_band_eV": 2.99}, {"charges": "0/-2", "above_valence_band_eV": 2.65, "below_conduction_band_eV": 1.94}], "formation_energy_with_fermi_level_at_valence_band_top_eV": {"+2": -0.63, "+1": 1.23, "0": 2.56, "-2": 7.86}, "formation_energy_with_fermi_level_in_mid_gap_eV": 2.56, "growth_for_these_energies": {"chemical_potentials_from_elements_at_0_K_eV": {"Mg": 0.0}, "in_equilibrium_with": ["elemental Mg", "solid Li₄OsH₆ from the Materials Project", "solid Mg₂OsH₄ (structure by analogy)"]}, "capture_of_a_carrier": {"charge_before": 2, "captures": "electron", "zero_phonon_line_eV": 2.73, "relaxation_energy_eV": 1.7, "mean_phonon_energy_meV": 65, "huang_rhys_factor": null, "classical_barrier_to_nonradiative_capture_eV": 0.16, "emission_peak_if_radiative_eV": 1.03, "emission_width_at_300_K_eV": 0.85}}, "ground_state": {"method": "r²SCAN", "program": "our DFT code", "energy_above_hull_meV_per_atom": 0, "magnetic_order": "none"}, "notes_on_the_results": {"notes": ["Charges from +2 to −2 were calculated, in a supercell of 160 atoms whose images lie 9.4 Å apart. There, at one mean-value k-point, away from Γ, VASP relaxed 27 defect structures with PBEsol, and then, with r²SCAN, the best at each charge that the defect held. A relaxation stops, often at its first step in the second functional, once it is predicted to gain under 4 meV more in the first or 8 meV in the second, and that gain is counted. One that runs out of steps may have up to 50 meV left. The size correction (after Kumagai and Oba) uses a static permittivity of 8.5 to 18.9 by axis. Of two sites it is on the one that is lowest at a charge of −2, by 0.16 eV in PBEsol. Its other charges were started only there, and on another site its levels may differ.", "Aligned by the mean electrostatic potential, HSE06's valence-band top lies 0.60 eV below r²SCAN's, and its conduction-band bottom 0.28 eV above r²SCAN's, whose gap is 3.71 eV with the supercell's settings. These values leave out spin–orbit coupling, which narrows the ground state's gap by 0.13 eV. Unless it is said below, a deep level stays put while those edges move, so its depth changes by that edge's shift.", "The level (+2/0) takes more than one electron at once (negative U), and there the charge +1 lies 0.26 eV higher. The level (0/−2) takes more than one electron at once (negative U), and there the charge −1 lies 1.11 eV higher.", "At a charge of −2, its 4 nearest H (at first 1.85 to 2.24 Å away) move by under 0.05 Å on average. At a charge of 0, one H atom nearby moves 2.6 Å, into the empty site, and then has 1 Os at 1.62 Å and 2 H at 1.78 Å. At a charge of +2, one H atom nearby moves 2.6 Å, into the empty site, and then has 1 Os at 1.63 Å and 2 H at 1.78 to 1.80 Å.", "By these energies the crystal can't form from H₂ at 1000 K and 1 bar (−0.71 eV for H), so the growth that needs the least of that gas is taken, whether or not it is the best.", "At a charge of +2 the defect can capture an electron from the conduction-band bottom, which frees 2.73 eV. The atoms then move, by 7.1 amu^½ Å in mass-weighted distance, and give 1.70 eV to phonons, so the emission peaks at 1.03 eV. Of that relaxation, 0.25 eV is the correction for the cell's size, mostly for the ions' polarisation beyond it. The motion and its forces are only those within the cell. By the forces that set off that motion, the phonons' mean energy is 65 meV, and so the Huang–Rhys factor is 26. That makes the band 0.78 eV wide at half its height in the cold, and 0.85 eV at 300 K. The two states' parabolas cross 0.16 eV up, which is the classical barrier to capture without light. Any error in HSE06's gap passes into these energies. This capture is at the level (+2/+1), 1.86 eV above the valence-band top and 2.73 eV below the conduction-band bottom. That isn't among the levels above, since the state at a charge of +1 misses being stable by 0.26 eV where it comes nearest. In that state, with one unpaired electron and 85% of the atoms' spin on two Os, one H atom nearby moves 2.6 Å, into the empty site, and then has 1 Os at 1.63 Å and 2 H at 1.79 Å. Stiff modes rule the phonons' mean energy, and far softer ones the atoms' motion, so that Huang–Rhys factor can't be trusted. In our tests in GaN, this method's emission peaks were 0.15 to 0.9 eV too low.", "With the Fermi level at the valence-band top, Li on Mg's site and a distant vacancy of Li together cost 2.0 eV less, so there this vacancy may turn into such a pair. With the Fermi level at the valence-band top, Os on Mg's site and a distant vacancy of Os together cost 1.8 eV less, so there this vacancy may turn into such a pair.", "With the Fermi level at the valence-band top, the formation energy is 6.32 eV at a charge of −1. By these runs that charge is never stable.", "With the Fermi level less than 0.32 eV above the valence-band top, or less than 0.66 eV below the conduction-band bottom, its energy is below zero, so it would form until it had pushed the Fermi level back.", "At a charge of 0 and +2 it has in effect become H on Mg's site beside a vacancy of H. No barrier to that change was calculated, so a plain vacancy may persist, with other levels. Only the nearest neighbours are listed, so longer bonds may be left out. In such a compound of Os, HSE06's gap may be too wide as well as too narrow, and the levels' depths err with it. The edges' error also passes into the formation energies of charged states, and of those with a shallow or localised carrier."], "on_the_method": {"known_error": "This sort of defect wasn't checked systematically, but donors' levels deeper than 0.1 eV were 0.4 eV from measured ones on average, and anion vacancies' 0.6 eV; formation energies were 0.5 eV off for Schottky and Frenkel pairs, nearly all in halides, and a like calculation of neutral oxygen vacancies was 0.8 eV off."}}, "run_times": {"this_property": ["Our DFT code, HSE06 single point with band energies (40 atoms, 16 k-points, bands at 1 k-point): 35 s on 16 vCPUs (AMD EPYC).", "Our DFT code, r²SCAN single point with band energies (40 atoms, 72 k-points, bands at 4 k-points): 14 s on 4 vCPUs (AMD EPYC).", "Our DFT code, r²SCAN DFPT Γ-point phonons, permittivity and Born charges with their ground state (40 atoms, 50 k-points, further k-points of its own for the field's response): 68 s on 16 vCPUs (AMD EPYC).", "pydefect, finite-size charge corrections, 31 runs: 2 to 5 s each on 4 vCPUs, summing to 1.7 min.", "Its runs, timed or not, include those on the perfect crystal, and any on an element, but not those behind its hull of competing phases."]}}